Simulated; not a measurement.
{"formula": "PbS", "space_group": "Fm-3m", "property": "a dopant's or impurity's charge states, levels and formation energy", "of": {"defect": "interstitial Cl"}, "series": ["Guests between the atoms in PbS (Fm-3m)", "Cl between the atoms in different crystals"], "results": {"r²SCAN+rVV10": {"method": {"name": "r²SCAN+rVV10 supercell at one k-point, searched from several starting structures in PBEsol, corrected for its size, and set against HSE06's band edges, with the energies of the states that are stable or nearly so from a larger supercell of 128 atoms at four k-points", "program": "VASP 6.6.1 for the supercells and the alignment of the band edges, and our DFT code for the host's permittivities, gap in HSE06 and competing phases, with our own scripts for the search, the relaxations and the size correction", "known_error": "As it's run here, against 10 measured levels of interstitials (all in Si or Ge), this method was 0.08 eV off on average, or 7% of the gap (18% at worst), where guessing mid-gap is 27% off. Any that it didn't find in the gap (2) count as at its edge. That passed our mark. For impurities of all sorts it missed our pass mark in Ge, since it lacked over a fifth of the levels and it often mistook the change from one guest to another: 29 levels were 24% of the gap off on average, and mostly too high. The tests of the method as it's run here weren't blind: the calculation, and our rules for which values count, were refined after results on those cases had been seen, though nothing was fitted to them. Formation energies were checked only for 8 interstitial 3d metals in Si, and were 0.43 eV (16%) from measured ones on average, and mostly too low.", "formation_energies": "They are VASP's, all lowered by 0.02 eV, which is our DFT code's difference from it on single points at a charge of +1, each with its own elements. That is because VASP's PAW files here are lighter."}, "values": {"host_band_gap_in_HSE06_eV": 0.8, "stable_charges": [1, -1], "transition_levels": [{"charges": "+1/-1", "above_valence_band_eV": 0.49, "below_conduction_band_eV": 0.32}], "formation_energy_with_fermi_level_at_valence_band_top_eV": {"+1": 1.76, "-1": 2.74}, "formation_energy_with_fermi_level_in_mid_gap_eV": 2.17, "growth_for_these_energies": {"favours_the_defect": "most", "chemical_potentials_from_elements_at_0_K_eV": {"Cl": -1.52}, "in_equilibrium_with": ["elemental S", "solid PbCl₂ from the Materials Project"]}}, "bader_charges": {"method": "Bader's partition of r²SCAN+rVV10's density in our DFT code, on VASP's structures and spins, in units of e. They are usually much smaller than formal charges.", "by_the_cell's_charge": {"+1": {"guest": -0.72, "nearest_neighbours": [{"element": "Pb", "count": 6, "mean_charge": 1.08, "in_the_perfect_crystal": 1.06}, {"element": "S", "count": 1, "mean_charge": -0.5, "in_the_perfect_crystal": -1.06}]}, "−1": {"guest": -0.66, "nearest_neighbours": [{"element": "Pb", "count": 4, "mean_charge": 1.08, "in_the_perfect_crystal": 1.06}, {"element": "S", "count": 4, "mean_charge": -1.04, "in_the_perfect_crystal": -1.06}]}}}, "second_code": {"method": "Our DFT code repeated the stable states in r²SCAN+rVV10 as single points on VASP's structures and spins, with its own PAW files and its own energies of the elements. It then searched each for a lower electronic state, with the spin free and the atoms held. The structures, the band edges, any change in a larger supercell and any hydrogen-like estimate are taken from the first calculation, so those aren't checked.", "levels_above_valence_band": {"(+1/−1)": {"VASP_eV": 0.49, "dft_eV": 0.46, "difference_as_percent_of_the_gap": -3.6}}, "formation_energy_from_the_elements_in_mid_gap": {"VASP_eV": 0.66, "dft_eV": 0.64, "difference_as_percent": -3.2}, "search_by_charge": {"+1": "It found no state more than 0.05 eV lower.", "−1": "It found no state more than 0.05 eV lower."}}}, "HSE06": {"method": {"name": "HSE06 supercell at one k-point, with the atoms relaxed from where r²SCAN+rVV10 left them after a search in PBEsol, and corrected for its size, with r²SCAN+rVV10's changes of energy in a larger supercell of 128 atoms at four k-points", "program": "Our DFT code, after the semilocal runs in VASP 6.6.1, with our own scripts for the search, the relaxations and the size correction", "known_error": "As it's run here, against 9 measured levels of interstitials (all in Si or Ge), this method was 0.13 eV off on average, or 12% of the gap (28% at worst), where guessing mid-gap is 26% off. Any that it didn't find in the gap (2) count as at its edge. That missed our pass mark, since it lacked over a fifth of the levels. It gave no value for 1 more. For impurities of all sorts it missed our pass mark in Ge, since it lacked over a fifth of the levels and it often mistook the change from one guest to another: 30 levels were 24% of the gap off on average, and mostly too high. The tests of the method as it's run here weren't blind: the calculation, and our rules for which values count, were refined after results on those cases had been seen, though nothing was fitted to them."}, "values": {"host_band_gap_eV": 0.8, "stable_charges": [1, -1], "transition_levels": [{"charges": "+1/-1", "above_valence_band_eV": 0.53, "below_conduction_band_eV": 0.28}]}}, "DD-RSH-CAM": {"method": {"name": "DD-RSH-CAM supercell at one k-point, with the atoms relaxed from where r²SCAN+rVV10 left them after a search in PBEsol, and corrected for its size, with r²SCAN+rVV10's changes of energy in a larger supercell of 128 atoms at four k-points", "program": "Our DFT code, after the semilocal runs in VASP 6.6.1, with our own scripts for the search, the relaxations and the size correction", "known_error": "As it's run here, against 9 measured levels of interstitials (all in Si or Ge), this method was 0.23 eV off on average, or 20% of the gap (54% at worst), and mostly too high, where guessing mid-gap is 26% off. Any that it didn't find in the gap (2) count as at its edge. That missed our pass mark, since it lacked over a fifth of the levels. It gave no value for 1 more. For impurities of all sorts it missed our pass mark in Ge, since it lacked over a fifth of the levels and it often mistook the change from one guest to another: 30 levels were 23% of the gap off on average, and mostly too high. The tests of the method as it's run here weren't blind: the calculation, and our rules for which values count, were refined after results on those cases had been seen, though nothing was fitted to them."}, "values": {"host_band_gap_eV": 0.59, "stable_charges": [1, -1], "transition_levels": [{"charges": "+1/-1", "above_valence_band_eV": 0.41, "below_conduction_band_eV": 0.18}]}}}, "agreement": "The functionals r²SCAN+rVV10, HSE06 and DD-RSH-CAM agree that this defect can turn positive (a donor level) or negative (an acceptor level), and that it is stable at a charge of +1 and −1. A level counts here however deep it is, and needn't dope the crystal. The one level that can be compared is (+1/−1): r²SCAN+rVV10, HSE06 and DD-RSH-CAM put it 61%, 66% and 69% of the way up their gaps, and differ by 8% of the gap. These results aren't independent: the hybrids start from r²SCAN+rVV10's structures and spins, or from each other's, and try no other charge, and r²SCAN+rVV10 takes HSE06's band edges.", "formation_energy_from_the_elements_in_mid_gap": {"about": "The guest comes from its element at 0 K, and any atom that it replaces returns to its own, so no compound limits their chemical potentials. The Fermi level is in the middle of HSE06's gap, and each method has its own lowest charge there. The elements have r²SCAN's structures and magnetic orders in each method, but for weak moments and moves worth under 0.05 eV, and any change that r²SCAN found in a larger supercell is added in each. Unless it's noted otherwise, the r²SCAN and rev-vdW-DF2 values are VASP's, shifted by our DFT code's difference from it on single points in r²SCAN. The HSE06 value comes from the same code and supercells as its levels, with no dispersion forces. The rev-vdW-DF2 value comes from single points in VASP on r²SCAN's structures and spins, at each charge within 0.5 eV of the lowest in r²SCAN. HSE06's and rev-vdW-DF2's formation energies haven't been checked against measurements.", "r²SCAN+rVV10": {"program": "VASP, shifted towards our DFT code", "charge": 1, "energy_eV": 0.64}, "HSE06": {"program": "our DFT code", "charge": 1, "energy_eV": 0.91, "by_charge_with_fermi_level_at_valence_band_top_eV": {"+1": 0.5, "−1": 1.56}}, "rev-vdW-DF2": {"program": "VASP, shifted towards our DFT code", "charge": 1, "energy_eV": 0.75}, "agreement": {"on_the_sign": "they agree", "spread_eV": 0.27, "spread_as_percent_of_the_mean_size": 35}}, "explaining_quantities": {"about": "These are for the first supercell, and the charges that came out stable, except those whose energy is only an estimate. Each functional relaxes from the last one's structure, and stops once it's predicted to gain under 8 meV more (16 in r²SCAN, after its first step), so distances may be a few hundredths of an Å off its own minimum, or still the last one's. One k-point can split bonds that should be equal, by as much as 6% for a soft centre in a narrow gap, and so a splitting of that size doesn't show a real distortion. A guest's move off its site may be false too. Orbitals are Kohn–Sham ones at the supercell's one k-point, which misses the band edges, and count from that functional's own valence-band top with no correction for the cell's charge, so they aren't transition levels. The nearest atoms needn't all be bonded.", "host_band_edges_on_r²SCAN+rVV10's_structure_with_the_mean_potentials_aligned": {"r²SCAN+rVV10": {"valence_band_top_eV": 0.0, "conduction_band_bottom_eV": 0.6}, "HSE06": {"valence_band_top_eV": -0.15, "conduction_band_bottom_eV": 0.66}}, "host_static_permittivity_in_r²SCAN_principal_values": [217.1, 217.1, 217.1], "r²SCAN+rVV10": {"moments_and_shares": "within VASP's atomic spheres", "by_charge": {"+1": {"nearest_atoms_Å": {"Pb": [3.04, 3.04, 3.09, 3.1, 3.23, 3.26], "S": [3.42]}, "largest_move_of_a_host_atom_Å": 3.35, "the_cell's_moment_μB": 0, "highest_filled_orbital": {"eV": -0.3, "percent_on_the_guest": 0}, "lowest_empty_orbital": {"eV": 0.9, "percent_on_the_guest": 1}}, "-1": {"nearest_atoms_Å": {"Pb": [2.76, 2.76, 2.77, 2.77], "S": [2.99, 2.99, 3.01, 3.02]}, "largest_move_of_a_host_atom_Å": 0.44, "the_cell's_moment_μB": 0, "highest_filled_orbital": {"eV": -0.31, "percent_on_the_guest": 2}, "lowest_empty_orbital": {"eV": 0.96, "percent_on_the_guest": 0}}}}, "HSE06": {"moments_and_shares": "Hirshfeld's and Voronoi's, in our DFT code", "by_charge": {"+1": {"nearest_atoms_Å": {"Pb": [3.04, 3.05, 3.1, 3.12, 3.24, 3.27], "S": [3.44]}, "largest_move_of_a_host_atom_Å": 3.37, "the_cell's_moment_μB": 0, "highest_filled_orbital": {"eV": -0.36, "percent_on_the_guest": 0}, "lowest_empty_orbital": {"eV": 1.14, "percent_on_the_guest": 2}}, "-1": {"nearest_atoms_Å": {"Pb": [2.79, 2.79, 2.79, 2.79], "S": [2.98, 2.98, 3.01, 3.01]}, "largest_move_of_a_host_atom_Å": 0.43, "the_cell's_moment_μB": 0, "highest_filled_orbital": {"eV": -0.36, "percent_on_the_guest": 2}, "lowest_empty_orbital": {"eV": 1.2, "percent_on_the_guest": 0}}}}, "DD-RSH-CAM": {"moments_and_shares": "Hirshfeld's and Voronoi's, in our DFT code", "by_charge": {"+1": {"nearest_atoms_Å": {"Pb": [3.04, 3.05, 3.1, 3.11, 3.24, 3.27], "S": [3.44]}, "largest_move_of_a_host_atom_Å": 3.37, "the_cell's_moment_μB": 0, "highest_filled_orbital": {"eV": -0.41, "percent_on_the_guest": 0}, "lowest_empty_orbital": {"eV": 0.95, "percent_on_the_guest": 2}}, "-1": {"nearest_atoms_Å": {"Pb": [2.78, 2.78, 2.78, 2.78], "S": [2.97, 2.98, 3.0, 3.0]}, "largest_move_of_a_host_atom_Å": 0.43, "the_cell's_moment_μB": 0, "highest_filled_orbital": {"eV": -0.4, "percent_on_the_guest": 2}, "lowest_empty_orbital": {"eV": 1.0, "percent_on_the_guest": 0}}}}}, "structure": {"host": {"relaxed_in": "r²SCAN+rVV10", "relaxed_by": "our DFT code", "cell": {"a": 5.942}, "sites": [["Pb", "4a", 0, 0, 0], ["S", "4b", 0.5, 0.5, 0.5]], "starting_structure": "a measured one from the Crystallography Open Database"}, "defect_in_r²SCAN+rVV10": {"supercell_vectors_Å": [[8.913, 0.0, -8.913], [0.0, 8.913, -8.913], [8.913, 8.913, 0.0]], "the_16_nearest_atoms_from_the_guest_by_charge_Å": {"+1": [["Pb", -0.01, 0.02, -3.04], ["Pb", 0.02, -3.04, 0.08], ["Pb", -3.09, 0.02, 0.04], ["Pb", 3.1, 0.05, 0.1], ["Pb", -0.05, -0.1, 3.23], ["Pb", -0.04, 3.25, -0.26], ["S", 0.64, 2.49, 2.26], ["S", -0.04, -2.88, -2.9], ["S", 2.94, 0.03, -2.91], ["S", 2.96, -2.93, 0.05], ["S", -2.89, 3.0, 0.07], ["S", -2.98, -2.92, 0.04], ["S", -3.0, 0.04, -2.92], ["S", -0.02, -2.92, 3.0], ["S", -2.98, 0.02, 3.0], ["S", 3.02, -0.02, 3.03]], "-1": [["Pb", 1.62, -1.53, -1.63], ["Pb", -1.63, -1.53, 1.62], ["Pb", -1.61, 1.55, -1.63], ["Pb", 1.63, 1.55, 1.61], ["S", -1.73, -1.71, -1.75], ["S", 1.75, -1.71, 1.73], ["S", -1.74, 1.74, 1.73], ["S", 1.74, 1.73, -1.75], ["S", -1.5, -4.4, 1.5], ["S", 1.51, -4.4, -1.51], ["S", 1.49, 4.43, 1.48], ["S", -1.48, 4.43, -1.49], ["Pb", -1.5, -4.44, -1.51], ["S", 1.5, 1.49, 4.45], ["Pb", 1.51, -4.45, 1.49], ["S", -4.45, 1.49, -1.51]]}}}, "notes": {"on all the methods": ["Charges from +1 to −1 were calculated, in a supercell of 54 atoms whose images lie 12.6 Å apart. There, at one mean-value k-point, away from Γ, VASP relaxed 59 defect structures with PBEsol, and then, with r²SCAN+rVV10, the best at each charge that the defect held. A relaxation stops, often at its first step in the second functional, once it is predicted to gain under 4 meV more in the first or 8 meV in the second (16 after its first step), and that gain is counted. One that runs out of steps may have up to 50 meV left. The size correction (after Kumagai and Oba) uses a static permittivity of over 200. Of the structures in PBEsol, 48 began from random places, at charges of +1 and −1, and three of these came to no usable end. An earlier best structure at each such charge was also relaxed further in PBEsol, towards a tolerance of 0.2 meV. Where PBEsol left other forms near the best there, the lowest few were relaxed in r²SCAN+rVV10 too. Last, two in PBEsol began from the best structure of a nearby charge. That stage found no clearly lower state that is counted. Since the first supercell's size can decide between close structures, three more of them, at a charge of +1, were relaxed in r²SCAN+rVV10 in a larger one too. No clearly lower state came of that.", "Only its likeliest places and some random ones were calculated, so a lower one may have been missed.", "A guest that takes a host atom's site, and leaves that atom between the others, can count as this defect too, but the search often misses such forms. The values aren't compared with those of the two as separate defects, which may cost less.", "At a charge of +1 it has in effect taken one S's site in the first supercell, so the atom without a site is the host's.", "Only the nearest neighbours are listed, so longer bonds may be left out.", "Every value leaves out spin–orbit coupling, which in r²SCAN+rVV10 narrows the host's gap by 0.48 eV (82%).", "The host was relaxed with its symmetry kept. On a coarser k-mesh that both codes took, VASP's gap with the supercell's PAW files differs from our DFT code's in HSE06 by +0.011 eV (+1.4%), and in DD-RSH-CAM by +0.051 eV (+8.7%). The conduction-band bottom is set by our DFT code's gap, so depths below it from VASP's cells would change by as much against VASP's own.", "DD-RSH-CAM's share of exact exchange comes from the electronic permittivity in r²SCAN, and wasn't made self-consistent. Fitted to the screening in the random-phase approximation on r²SCAN's bands, its inverse range is 1.22 Å⁻¹.", "Spin–orbit coupling closes the host's gap in r²SCAN, or nearly does, and may invert its bands, so that gap's change may understate how far the edges move.", "The search can still miss a lower structure. In 91 settled defects of a random sample, twelve further random starting structures at each charge that they held lowered the least energy at some Fermi level by over 0.1 eV in 11, in r²SCAN's first supercell. The median of those falls was 0.4 eV (17% of the gap), and the largest 1.9 eV. Counting unstable charges too, 27 of 424 states fell by over 0.1 eV. This record's search had one more round than was tested there, and how often that still misses a structure wasn't measured.", "To scale any error here, 0.1 eV is 12% of this crystal's gap in HSE06. The tests and other runs of ours that the methods' notes cite mostly used earlier builds of the programs."], "on r²SCAN+rVV10": ["Aligned by the mean electrostatic potential, HSE06's valence-band top lies 0.15 eV below r²SCAN+rVV10's, and its conduction-band bottom 0.06 eV above r²SCAN+rVV10's, whose gap is 0.60 eV with the supercell's settings. Unless it is said below, a deep level stays put while those edges move, so its depth changes by that edge's shift.", "With r²SCAN+rVV10, VASP also relaxed the states that are stable or nearly so in a larger supercell, of 128 atoms whose images lie 16.8 Å apart, and corrected them likewise. That changed their energies by +0.10 eV at +1 and +0.04 eV at −1. In that cell they and the perfect crystal were last relaxed with four k-points in place of one, which by itself changed their energies by up to 0.07 eV. The results include those changes, while the structures are the first cell's. Any other charge takes the change of the nearest one that was repeated. Counting from the valence-band top, the first cell alone gave (+1/−1) at 0.52 eV.", "The level (+1/−1) takes more than one electron at once (negative U), and there the charge 0 lies 0.31 eV higher by a hydrogen-like estimate.", "At a charge of −1, it has 4 Pb at 2.77 Å and 4 S at 3.00 Å. At a charge of +1, it has 6 Pb at 3.04 to 3.26 Å and 1 S at 3.42 Å, and one S atom has moved 3.4 Å away from it, and two S have formed a bond of 2.02 Å.", "From its element at 0 K, whatever else that would form, it costs 1.52 eV less.", "Cl₂ is taken as no richer than at 1000 K and 1 bar, and all else is at 0 K.", "The chemical potentials rest on energies at 0 K in r²SCAN+rVV10, by our DFT code, of the elements, the host and any competing phases, each relaxed within its symmetry and searched for lower magnetic states in small cells. Those phases were picked from lists of known and predicted crystals by earlier calculations and learned potentials' estimates, so one may have been missed. Unmeasured cells that seem to be only the host with a little of the guest weren't counted."], "on HSE06": ["Our DFT code then relaxed the perfect cell and two of the defect's structures in HSE06, on the same lattice but without dispersion forces. The perfect cell's atoms hardly moved. The valence-band top is the perfect cell's highest level, moved by HSE06's step from its k-point to the true top, and the gap of 0.8 eV is HSE06's by our DFT code.", "At each structure's end our DFT code searched for a lower electronic state, with the net spin free. The atoms were held in that search, so it can miss a state that is lower only once they have moved. For the states that count it found none more than 0.03 eV lower.", "With r²SCAN+rVV10, VASP also relaxed the states that are stable or nearly so in a larger supercell, of 128 atoms whose images lie 16.8 Å apart, and corrected them likewise. That changed their energies by +0.10 eV at +1 and +0.04 eV at −1. In that cell they and the perfect crystal were last relaxed with four k-points in place of one, which by itself changed their energies by up to 0.07 eV. HSE06 wasn't run in that cell, and its energies at those charges are given the same changes. Any other charge takes the change of the nearest one that was repeated.", "As the Fermi level rises through the gap, the defect's charge goes from +1 to −1. (+1/−1) lies 0.53 eV above the valence-band top and 0.28 eV below the conduction-band bottom. It takes more than one electron at once (negative U), and there the charge 0 lies 0.27 eV higher by a hydrogen-like estimate.", "Counting from the valence-band top, the study from r²SCAN+rVV10's energies, in the same gap, has (+1/−1) at 0.49 eV.", "At a charge of −1, it has 4 Pb at 2.79 Å and 4 S at 2.98 to 3.01 Å. At a charge of +1, it has 6 Pb at 3.04 to 3.27 Å and 1 S at 3.44 Å, and one S atom has moved 3.4 Å away from it, and two S have formed a bond of 2.02 Å.", "The defect's own relaxation in HSE06 gained 0.01 eV at +1 and 0.02 eV at −1."], "on DD-RSH-CAM": ["Our DFT code then relaxed the perfect cell and two of the defect's structures in DD-RSH-CAM, on the same lattice but without dispersion forces. The perfect cell's atoms hardly moved. The valence-band top is the perfect cell's highest level, moved by DD-RSH-CAM's step from its k-point to the true top, and the gap of 0.6 eV is DD-RSH-CAM's by our DFT code. DD-RSH-CAM's share of exact exchange falls from 100% at short range to 7% at long range, which is the inverse of the crystal's electronic permittivity, and is half way between at 0.4 Å.", "At each structure's end our DFT code searched for a lower electronic state, with the net spin free. The atoms were held in that search, so it can miss a state that is lower only once they have moved. For the states that count it found none more than 0.03 eV lower.", "With r²SCAN+rVV10, VASP also relaxed the states that are stable or nearly so in a larger supercell, of 128 atoms whose images lie 16.8 Å apart, and corrected them likewise. That changed their energies by +0.10 eV at +1 and +0.04 eV at −1. In that cell they and the perfect crystal were last relaxed with four k-points in place of one, which by itself changed their energies by up to 0.07 eV. DD-RSH-CAM wasn't run in that cell, and its energies at those charges are given the same changes. Any other charge takes the change of the nearest one that was repeated.", "As the Fermi level rises through the gap, the defect's charge goes from +1 to −1. (+1/−1) lies 0.41 eV above the valence-band top and 0.18 eV below the conduction-band bottom. It takes more than one electron at once (negative U), and there the charge 0 lies 0.18 eV higher by a hydrogen-like estimate.", "Counting from the valence-band top, the study from r²SCAN+rVV10's energies, in HSE06's gap of 0.8 eV, has (+1/−1) at 0.49 eV. That puts (+1/−1) 0.32 eV below HSE06's conduction-band bottom.", "At a charge of −1, it has 4 Pb at 2.78 Å and 4 S at 2.97 to 3.00 Å. At a charge of +1, it has 6 Pb at 3.04 to 3.27 Å and 1 S at 3.44 Å, and one S atom has moved 3.4 Å away from it, and two S have formed a bond of 2.01 Å.", "The defect's own relaxation in DD-RSH-CAM gained 0.01 eV at +1 and 0.01 eV at −1."]}, "run_times": ["HSE06 single point, with a search for lower states, in our DFT code (54 atoms): 231 s on 8 vCPUs (AMD EPYC).", "HSE06 relaxation, with a search for lower states, in our DFT code, 3 runs (54 to 55 atoms): 129 to 582 s each on 8 vCPUs (AMD EPYC, Intel Xeon).", "HSE06 band edges of the host in our DFT code (2 atoms): 14 s on 16 vCPUs (Intel Xeon).", "DD-RSH-CAM single point, with a search for lower states, in our DFT code (54 atoms): 337 s on 8 vCPUs (Intel Xeon).", "DD-RSH-CAM relaxation, with a search for lower states, in our DFT code, 3 runs (54 to 55 atoms): 264 to 749 s each on 8 vCPUs (AMD EPYC, Intel Xeon).", "DD-RSH-CAM band edges of the host in our DFT code (2 atoms): 18 s on 16 vCPUs (Intel Xeon).", "HSE06 single point of a reference in our DFT code (2 atoms): 5 s on 8 vCPUs (AMD EPYC).", "r²SCAN+rVV10 single point, with a search for lower states, in our DFT code, 3 runs (54 to 55 atoms): 58 to 127 s each on 8 vCPUs (Intel Xeon).", "r²SCAN+rVV10 single point of a reference in our DFT code (2 atoms): 5 s on 8 vCPUs (Intel Xeon)."]}